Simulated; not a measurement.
{"formula": "V8Ga2C3N3", "space_group": "P-3m1", "property": "altermagnetism and spin splitting", "method": {"name": "r²SCAN", "program": "dft", "known_error": "Its classing of a given order agreed with a second analysis for all 137 antiferromagnets in our tests, so it is as sure as the calculated order and structure."}, "notes": ["The remaining notes are on the crystal's structure and ground state.", "r²SCAN can give a metal moments that are too large, or that the real one lacks, and can choose the wrong order."], "caution": "The crystal's structure or ground state is in some doubt; see the notes after the results.", "structure": {"cell": {"a": 2.91, "c": 22.612}, "sites": [["V", "2c", 0, 0, 0.1549], ["V", "2c", 0, 0, 0.3423], ["V", "2d", "1/3", "2/3", 0.0545], ["V", "2d", "1/3", "2/3", 0.4461], ["Ga", "2d", "1/3", "2/3", 0.2487], ["C", "1a", 0, 0, 0], ["C", "2d", "1/3", "2/3", 0.8918], ["N", "1b", 0, 0, 0.5], ["N", "2d", "1/3", "2/3", 0.6087]], "relaxed_in": "r²SCAN", "starting_structure": "a calculated one from the Open Quantum Materials Database"}, "values": {"is_altermagnet": false, "largest_spin_moment_within_a_sphere_μB": 1.19}, "ground_state": {"method": "r²SCAN", "program": "dft", "energy_above_hull_meV_per_atom": 59, "magnetic_order": "antiferromagnetic"}, "notes_on_the_results": {"notes": ["In the calculated order, spins are opposed in 1/3 of the V2–V4 pairs at 2.89 Å and in 2/3 of the V2–V2 pairs at 2.91 Å. An element's sites are numbered as they come in the structure. The real crystal's pattern can be another.", "It isn't an altermagnet, since a translation takes one spin's atoms to the other's, which makes the two spins' bands the same at every k-point. None of the orders that were searched is one.", "The remaining notes are on the crystal's structure and ground state.", "In its magnetic order, a distortion strains the crystal by up to 0.5% and shifts atoms by up to 0.09 Å, which is averaged out in the structure that is given."]}}